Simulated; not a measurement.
{"formula": "Rb(UO2)2(C2O4)2(OH)·2H2O", "space_group": "P2_1/m", "property": "spin–orbit splittings at the band edges", "method": {"name": "r²SCAN with spin–orbit coupling", "program": "dft", "known_error": "In our tests on 11 semiconductors with no atom heavier than tellurium, r²SCAN's split-off energies were typically 5% under the measured ones (in Carrier and Wei, arXiv:cond-mat/0403409), while its gaps are usually too narrow, and its spin splittings have had only one test against measurement (Sakano et al., arXiv:1205.3005)."}, "notes": ["The bands, and so the gap, were made self-consistent with spin–orbit coupling, with no atom moved.", "The crystal has an inversion, which with time reversal keeps every level twofold, so no band's spins are split.", "Coordinates of k are in the reciprocal axes of the conventional cell.", "The remaining notes are on the crystal's structure and ground state.", "In our tests on UO₂, CeO₂ and CeF₃, the gap in r²SCAN+U was about 1 to 3 eV too narrow (against the measured gaps in Chen and Kaltsoyannis, J. Phys. Chem. C 126, 11426, 2022; Lukens et al., Chemical Science, 2023; and Itoh et al., Journal of Luminescence, 2009).", "With spin–orbit coupling a gap in r²SCAN+U is usually too narrow, so it needn't be nearer the real one than the gap without."], "caution": "The crystal's structure or ground state is in some doubt; see the notes after the results.", "structure": {"cell": {"a": 5.619, "b": 13.567, "c": 9.714, "beta": 95.76}, "sites": [["Rb", "2e", 0.0986, 0.25, 0.0899], ["U", "4f", 0.2854, 0.5892, 0.2622], ["H", "2e", 0.1172, 0.25, 0.4663], ["H", "2e", 0.363, 0.25, 0.3981], ["H", "2e", 0.4681, 0.25, 0.6231], ["H", "4f", 0.2938, 0.6942, 0.6439], ["C", "4f", 0.0187, 0.5478, 0.5416], ["C", "4f", 0.4549, 0.0514, 0.0173], ["O", "2e", 0.2885, 0.25, 0.4839], ["O", "2e", 0.6093, 0.25, 0.6939], ["O", "2e", 0.644, 0.25, 0.3008], ["O", "4f", 0.0163, 0.6285, 0.166], ["O", "4f", 0.0653, 0.052, 0.3444], ["O", "4f", 0.1325, 0.6153, 0.4878], ["O", "4f", 0.3248, 0.0565, 0.1145], ["O", "4f", 0.4424, 0.05, 0.6468], ["O", "4f", 0.4814, 0.6217, 0.0541]], "relaxed_in": "r²SCAN+U (U = 1 eV on uranium)", "starting_structure": "a calculated one from the Materials Project"}, "values": {"r²SCAN_gap_without_the_coupling_eV": 2.63, "r²SCAN_gap_with_the_coupling_eV": 2.3, "valence_top_at": "Γ", "conduction_bottom_at": "zone-boundary point k = (0.5, 0, −0.5)", "valence_spin_splitting_meV": 0, "valence_spin_splitting_coefficient_α_eV_Å": 0, "conduction_spin_splitting_meV": 0, "conduction_spin_splitting_coefficient_α_eV_Å": 0}, "ground_state": {"method": "r²SCAN+U", "program": "dft", "energy_above_hull_meV_per_atom": 67, "magnetic_order": "none"}, "notes_on_the_results": {"notes": ["Without the coupling, neither edge is a threefold level that lies clear of the other bands, so no split-off energy is given.", "The remaining notes are on the crystal's structure and ground state.", "The crystal's relaxation moved far from the starting structure.", "The ground state's band edges weren't searched for again with spin–orbit coupling, so its gap with that may be too wide."]}, "run_times": {"this_property": ["r²SCAN single point, 2 runs (54 atoms): 17 s (20 k-points) and 27 s (60 k-points) on 16 vCPUs (AMD EPYC).", "r²SCAN single point with band energies, 2 runs (54 atoms, 20 k-points): 23 s (bands at 21 k-points) and 36 s (bands at 65 k-points) on 16 vCPUs (AMD EPYC).", "r²SCAN+SOC single point with band energies (54 atoms, 20 k-points, with a search for the band edges over many further k-points): 51 s on 16 vCPUs (AMD EPYC).", "Together these used 41 vCPU-minutes."]}}